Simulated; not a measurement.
{"formula": "CrSnGeO6", "space_group": "P4_2nm", "property": "surface energy and band edges", "of": {"face": "(1 0 1)", "terminations": ["O, with CrO at 0.22 Å beneath it as cut", "O, with GeO at 0.22 Å beneath it as cut"]}, "method": {"name": "r²SCAN+U (U = 1 eV on Cr) on a slab", "program": "dft"}, "notes": ["The cut breaks 8.8 Cr–O (1.91 to 1.93 Å) and 8.8 Ge–O (1.89 Å) bonds per nm², for the two new faces together.", "The slab's two sides differ, so its energy and stress are their means, and any pair of numbers is in the order of the terminations.", "In the slab, the orbitals that have a U started from the crystal's own filling. The free atoms were slightly shaken. The outer ions' other fillings weren't searched, and one may lie lower.", "The slab is bare and stoichiometric. A learned potential (PET-OMat) chose its cut and starting positions, from which r²SCAN+U relaxed it, with its middle held.", "The values leave out spin–orbit coupling.", "The remaining notes are on the crystal's structure and ground state.", "r²SCAN+U can choose the wrong magnetic order, or give one to a crystal that really has none."], "caution": "Some of these results are doubtful; see the notes after them.", "values": {"mean_surface_energy_J_per_m2": null, "ionisation_energy_eV": null, "electron_affinity_eV": null}, "structure": {"cell": {"a": 4.521, "c": 9.034}, "sites": [["Cr", "2a", 0, 0, 0], ["Sn", "2a", 0, 0, 0.3318], ["Ge", "2a", 0, 0, 0.6669], ["O", "4c", 0.1833, 0.1833, 0.8306], ["O", "4c", 0.2022, 0.2022, 0.5091], ["O", "4c", 0.2043, 0.2043, 0.1575]], "relaxed_in": "r²SCAN+U (U = 1 eV on Cr)", "starting_structure": "a calculated one from the Alexandria database", "slab": {"atoms": 54, "thickness_A": 12.1, "surface_cell": {"a": 4.52, "b": 10.1, "gamma": 90.0}}}, "ground_state": {"method": "r²SCAN+U", "program": "dft", "energy_above_hull_meV_per_atom": 61, "magnetic_order": "ferromagnetic", "kind_of_order_is_decided_in_this_method": false}, "notes_on_the_results": {"notes": ["The slab, or the cell that it's set against, may not have kept the crystal's state of spins and orbitals, since the slab has under a quarter of that cell's gap. So its figures are unreliable, and none is given as a value.", "The remaining notes are on the crystal's structure and ground state.", "The magnetic order is undecided, since the lowest states are too close to rank with confidence.", "The gap depends on the order: in r²SCAN+U and on the same k-points, another state, with opposed spins and no net moment, has a gap that is 0.25 eV wider.", "In our tests on oxides of tetravalent or pentavalent Cr, so narrow a gap in r²SCAN with a U was typically a quarter of HSE06's. So it may be several times too narrow, though the only one that we could set against measurement was too wide."], "on_the_method": {"known_error": "None applies, since it gives no value."}}, "run_times": {"this_property": ["The learned potential PET-OMat, first guess at the structure, which DFT may not use (18 atoms): 9 s on 4 vCPUs (AMD EPYC).", "The learned potential PET-OMat, screening and relaxations of candidate slabs, 4 runs: from 1.7 min (at most 96 atoms, 1 face) to 5.9 min (at most 96 atoms, 10 faces) on 16 vCPUs (AMD EPYC), summing to 15 min.", "r²SCAN+U relaxation in a fixed cell, 9 runs (spin-polarised): from 64 s (18 atoms, 220 k-points, 6 steps) to 7.5 min (108 atoms, 12 k-points, cell with vacuum, 7 steps) on 16 vCPUs (AMD EPYC), summing to 36 min.", "r²SCAN+U single point, 3 runs (18 atoms, spin-polarised): from 75 s (189 k-points) to 1.8 min (220 k-points) on 4 vCPUs (AMD EPYC), summing to 4.3 min.", "r²SCAN+U single point, 9 runs (spin-polarised): from 37 s (54 atoms, 8 k-points, cell with vacuum) to 5.8 min (108 atoms, 20 k-points, cell with vacuum) on 16 vCPUs (AMD EPYC), summing to 25 min.", "r²SCAN+U single point with band energies, 2 runs (spin-polarised, cell with vacuum): 5.5 min (90 atoms, 28 k-points, bands at 22 k-points) and 7.4 min (108 atoms, 20 k-points, bands at 17 k-points) on 16 vCPUs (AMD EPYC).", "r²SCAN+U single point with band energies, 2 runs (18 atoms, bands at 1 k-point, spin-polarised): 22 s (75 k-points) and 33 s (128 k-points) on 4 vCPUs (AMD EPYC).", "HSE06 single point with band energies (18 atoms, 75 k-points, bands at 3 k-points, spin-polarised): 66 s on 16 vCPUs (AMD EPYC).", "HSE06 single point, unfinished (72 atoms, 6 k-points, spin-polarised, cell with vacuum): 10 h on 16 vCPUs (AMD EPYC).", "HSE06 single point (54 atoms, 8 k-points, spin-polarised, cell with vacuum): 69 min on 16 vCPUs (AMD EPYC).", "Together these used 203 vCPU-hours.", "These runs were for 3 cuts of its faces together."]}}